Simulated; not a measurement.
{"formula": "Cs2AsTe3", "space_group": "P2_1/c", "property": "effective masses", "method": {"name": "r²SCAN+rVV10 without spin–orbit coupling or phonons, as the bare bands' conductivity masses, averaged over each edge's carriers at 300 K", "program": "The DFT code and BoltzTraP2 26.3.1", "known_error": "In our tests against HSE06 with spin–orbit coupling, r²SCAN's mean masses were 8% off for the electrons of 12 semiconductors and 13% off for the holes of nine, which were mostly too light."}, "notes": ["A carrier's mass is the harmonic mean over directions.", "The distance to the next band is the least at one k-point, among the states within 0.1 eV of the edge.", "Spin–orbit coupling on its heavy atoms can change the masses markedly.", "Coordinates of k are in the reciprocal axes of the conventional cell.", "The remaining notes are on the crystal's structure and ground state.", "Without spin–orbit coupling, a narrow gap in r²SCAN+rVV10 of a compound of Sb, Te, Hg or Tl can be too wide as well as too narrow."], "values": {"electron_mass_mₑ": 0.8, "electron_masses_by_direction_mₑ": {"normal to the bc plane": 0.4, "along b": 0.84, "along c": 13}, "electron_density_of_states_mass_mₑ": 1.7, "effective_density_of_conduction_states_at_300_K_per_cm3": 5.5e+19, "conduction_bottom_at": "zone-boundary point k = (0.5, 0, 0)", "distance_to_the_next_conduction_band_eV": 0.14, "hole_mass_mₑ": 1.5, "hole_masses_by_direction_mₑ": {"at 13° from c": 0.85, "along b": 1.7, "at 13° from the normal to the bc plane": 4.0}, "hole_density_of_states_mass_mₑ": 1.6, "effective_density_of_valence_states_at_300_K_per_cm3": 5.1e+19, "valence_top_at": "Γ", "distance_to_the_next_valence_band_eV": 0.08}, "structure": {"cell": {"a": 10.765, "b": 9.447, "c": 11.317, "beta": 118.61}, "sites": [["Cs", "4e", 0.2322, 0.1083, 0.0296], ["Cs", "4e", 0.2464, 0.5909, 0.2031], ["As", "4e", 0.4559, 0.6015, 0.9256], ["Te", "4e", 0.0263, 0.7254, 0.8375], ["Te", "4e", 0.1916, 0.0039, 0.3475], ["Te", "4e", 0.4992, 0.7163, 0.6099]], "relaxed_in": "r²SCAN+rVV10", "starting_structure": "a calculated one from the Materials Project"}, "ground_state": {"method": "r²SCAN+rVV10", "program": "dft", "energy_above_hull_meV_per_atom": 6, "magnetic_order": "none"}, "run_times": {"this_property": ["r²SCAN+rVV10 single point with band energies, 7 runs (24 atoms, 12 k-points): from 11 s (bands at 1 k-point) to 2.4 min (bands at 320 k-points) on 16 vCPUs (AMD EPYC), summing to 10 min.", "BoltzTraP2, band interpolation and Boltzmann transport (24 atoms, 9 bands, 608 irreducible k-points): 15 s on 4 vCPUs (AMD EPYC).", "Together these used 2.7 vCPU-hours."]}}